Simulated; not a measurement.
{"formula": "SrTiO3", "space_group": "R-3c", "property": "doping limits", "method": {"name": "r²SCAN supercells of the charged native defects, at one k-point, corrected for their size, and set against HSE06's band edges", "program": "VASP 6.6.1, with our DFT code for the band edges and the permittivity, and pydefect 0.10.1 for the correction", "known_error": "Where two crystals' limits differed by 0.75 eV or more, the one with the lower value had reached the higher measured carrier density in 26 of 26 p-type pairs, mostly against three oxides, and 36 of 47 n-type ones, and in wide gaps the limits can be too hopeful by 0.7 eV or more."}, "notes": ["A limit is the Fermi level at which the first of these native defects costs nothing, and says nothing of whether a dopant dissolves or is shallow.", "Aligned by the mean electrostatic potential, HSE06's valence-band top lies 0.70 eV below r²SCAN's, and its conduction-band bottom 0.40 eV above r²SCAN's, whose gap is 2.31 eV with the supercell's settings. HSE06 can make a gap this wide too narrow, and both limits too hopeful. In our tests the limits were up to 0.7 eV too hopeful in main-group oxides and nitrides, and the gaps fell shortest in salts, while those of titanates and a tantalate were about right. The chemical potentials are bounded by the crystal's competing phases, calculated in our DFT code with r²SCAN at 0 K, and by O₂ at 1000 K and 1 bar, with free energies from CODATA and the NIST-JANAF tables. Any lower form of its own formula is ignored.", "The remaining notes are on the crystal's structure and ground state.", "The gap in r²SCAN is typically 20 to 30% too narrow, by our tests."], "caution": "Some of these results are doubtful; see the notes after them.", "structure": {"cell": {"a": 5.526, "c": 13.518}, "sites": [["Sr", "6a", 0, 0, 0.25], ["Ti", "6b", 0, 0, 0], ["O", "18e", 0.4815, 0, 0.25]], "relaxed_in": "r²SCAN", "starting_structure": "a calculated one from the Open Quantum Materials Database"}, "values": {"host_band_gap_eV": 3.4, "p_type_limit_above_valence_band_eV": 1.08, "n_type_limit_below_conduction_band_eV": -1.18, "growth_for_these_limits": "the best for each doping"}, "ground_state": {"method": "r²SCAN", "program": "our DFT code", "energy_above_hull_meV_per_atom": 0, "magnetic_order": "none"}, "notes_on_the_results": {"notes": ["By its imaginary polar vibration the perfect crystal would distort at 0 K, and these numbers are for the undistorted form.", "The limits are from vacancies of Sr, Ti and O; interstitial Sr, Ti and O; the antisites O on Sr, O on Ti, Sr on O, Ti on O, Ti on Sr and Sr on Ti. Net charges are in brackets, with any spin. With its electrons paired, each is taken at its usual charges, or, if it has none, at growing charges of both signs, up to one that is too great for it, and beyond 4 only as far as its ions' full charges lead. Unpaired electrons are tried where one of those states has a level for them. A listed state needn't be the defect's stable one anywhere in the gap, and at a high charge may include carriers that the host traps beside it. The supercell has 60 atoms, and its images lie 9.6 Å apart. There, at one mean-value k-point, away from Γ, VASP relaxed 51 defect structures with PBEsol, and then, with r²SCAN, each defect's best at each charge that it held. A relaxation stops, often at its first step in the second functional, once it is predicted to gain under 4 meV more in the first or 8 meV in the second, and that gain is counted. One that runs out of steps may have up to 50 meV left. The size correction (after Kumagai and Oba) uses a static permittivity taken as over 200. In our DFT code's perturbation theory with r²SCAN a polar vibration is imaginary, at 92i cm⁻¹, so the crystal has no static permittivity of its own, and that vibration is taken as real and very soft.", "p-type limit: 1.08 eV, counted from the valence-band top into the gap. With the Fermi level there, the O vacancy (2+) costs nothing. This is in the growth that favours p-type doping most, with chemical potentials, counted from the elements at 0 K, of −5.11 eV for Sr, −8.86 eV for Ti and −1.10 eV for O, in equilibrium with O₂ gas at 1000 K and 1 bar and solid Sr₄Ti₃O₁₀ from the Materials Project.", "In that growth, with the Fermi level at the valence-band top, the formation energies, in the order in which the donors would pin it, are −2.17 eV for the O vacancy (2+), −1.70 eV for Ti on O (6+), 0.35 eV for interstitial Ti (4+), 1.01 eV for Ti on O (5+, spin 1/2), 1.07 eV for Sr on O (4+), 0.74 eV for Ti on Sr (2+), 3.61 eV for interstitial Sr (3+, spin 1/2), 5.11 eV for Ti on O (4+), 4.36 eV for interstitial Sr (2+), 3.58 eV for Ti on Sr (+, spin 1/2) and 6.02 eV for O on Sr (+, spin 1/2). Around the O vacancy (2+), its 2 nearest Ti (at first 1.96 Å away) move about 0.15 Å outwards.", "n-type limit: −1.18 eV, counted from the conduction-band bottom into the gap, and so inside the band. Only with the Fermi level there would the Ti vacancy (4−) cost nothing. This is in the growth that favours n-type doping most, with chemical potentials, counted from the elements at 0 K, of −0.82 eV for Sr, −0.27 eV for Ti and −5.39 eV for O, in equilibrium with solid Sr₄Ti₃O₁₀ from the Materials Project and solid Ti₂O from the Materials Project.", "In that growth, with the Fermi level at the conduction-band bottom, the formation energies, in the order in which the acceptors would pin it, are 4.71 eV for the Ti vacancy (4−), 3.17 eV for the Sr vacancy (2−), 7.57 eV for O on Sr (4−), 4.58 eV for Sr on Ti (2−), 4.59 eV for interstitial O (2−), 11.44 eV for O on Ti (4−), 9.12 eV for O on Sr (3−, spin 1/2), 13.88 eV for O on Ti (3−, spin 1/2), 10.15 eV for O on Sr (2−), 6.19 eV for interstitial O (−, spin 1/2), 15.80 eV for O on Ti (2−), 12.57 eV for O on Sr (−, spin 1/2) and 18.02 eV for O on Ti (−, spin 1/2). Around the Ti vacancy (4−), its 6 nearest O (at first 1.96 Å away) move about 0.15 Å outwards.", "O on Sr (2+), O on Ti (2+) and O on Ti (+) are left out, since each doesn't hold that charge here, and takes electrons from the valence band or from distant atoms. Sr on O (2+), Ti on O (2+), O on Ti (6−), O on Ti (5−), Sr on O (2−), Sr on O (−), Ti on O (2−) and Ti on O (−) are left out, since each doesn't hold that charge here, and gives electrons to the conduction band or to distant atoms. Whether a defect holds a charge was tested only in PBEsol or r²SCAN, so a state that is left out might be held with the Fermi level between r²SCAN's band edge and HSE06's. The n-type limit lies beyond r²SCAN's own band edge, so such a state could pin the Fermi level sooner. A hole or an electron in a wide orbital that is made of a band's own states is taken to move with that band's edge from r²SCAN to HSE06. The formation energies above include that change, which is 0.70 eV for O on Sr (+, spin 1/2). Far inside a band, a charge state that wasn't calculated can form first. So may one that the defect doesn't hold at the band's edge. Such a limit can therefore be too hopeful, by up to about 1 eV."]}, "run_times": {"this_property": ["Our DFT code, r²SCAN single point, 2 runs (10 atoms): 6 s (4×4×4 k-mesh) and 6 s (7×7×7 k-mesh) on 4 vCPUs (AMD EPYC).", "Our DFT code, HSE06 single point (10 atoms, 4×4×4 k-mesh): 10 s on 16 vCPUs (AMD EPYC).", "Our DFT code, r²SCAN single point with band energies (10 atoms, 243 k-points, bands at 4 k-points): 7 s on 4 vCPUs (AMD EPYC).", "Our DFT code, r²SCAN DFPT Γ-point phonons, permittivity and Born charges with their ground state (10 atoms, 5×5×5 k-mesh, further k-points of its own for the field's response): 19 s on 16 vCPUs (AMD EPYC).", "pydefect, finite-size charge corrections, 75 runs: 2 to 4 s each on 4 vCPUs, summing to 3.1 min.", "Its runs, timed or not, include those on the perfect crystal, and any on an element, but not those behind its hull of competing phases."]}}